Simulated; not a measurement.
{"formula": "RbNaPuF6", "space_group": "P-31c", "property": "magnetic ground state among collinear orders", "method": {"name": "r²SCAN+U (U = 1 eV on Pu)", "program": "dft", "known_error": "Our tests don't give its error for the magnetic order of a compound of Np or Pu, and it can choose the wrong order, or give one to a crystal that really has none."}, "notes": ["The moments are spins alone, and a site's is that within a sphere whose radius is about 0.4 of its atom's shortest bond.", "The values with spin–orbit coupling rest on a further run, with no atom moved and the spins started along c. All the others leave it out. A small change in an actinide's spin doesn't show that the coupling matters little.", "The moments on plutonium are the spins alone, without the orbital moment, which opposes the spin and is usually as large or larger. The real moments on plutonium, and their order, may be quite different, or they may vanish.", "This is the lowest state found from ten collinear starts.", "With spin–orbit coupling a gap in r²SCAN+U is usually too narrow, so it needn't be nearer the real one than the gap without."], "caution": "Some of these results are doubtful; see the notes after them.", "structure": {"cell": {"a": 6.042, "c": 11.547}, "sites": [["Rb", "2b", 0, 0, 0], ["Na", "2c", "1/3", "2/3", 0.25], ["Pu", "2d", "2/3", "1/3", 0.25], ["F", "12i", 0.0173, 0.3799, 0.6497]], "relaxed_in": "r²SCAN+U (U = 1 eV on Pu)", "starting_structure": "a calculated one from the Alexandria database"}, "values": {"magnetic_order": "ferromagnetic", "kind_of_order_is_decided_in_this_method": false, "net_moment_μB_per_formula_unit": 4.0, "magnetisation_T": 0.26, "site_moments_μB": {"Pu": 3.51}, "with_spin_orbit": {"sizes_of_spin_moments_μB": {"Pu": 3.36}, "net_spin_moment_μB_per_formula_unit": 3.86}, "without_it_on_the_same_k_points": {"sizes_of_spin_moments_μB": {"Pu": 3.51}, "net_spin_moment_μB_per_formula_unit": 4.0}}, "ground_state": {"method": "r²SCAN+U", "program": "dft", "energy_above_hull_meV_per_atom": 81}, "notes_on_the_results": {"notes": ["The lowest orders that were compared lie within 1 meV per magnetic atom of each other, so in this method the crystal would order only below about 10 K, if at all, unless other pairs of spins couple more strongly.", "The magnetic order is undecided, since the lowest states are too close to rank with confidence. One of them has opposed spins and no net moment, and the values are for another.", "An order of the f orbitals strains the crystal by up to 1.8% and shifts atoms by up to 0.06 Å, which is averaged out in the structure that is given.", "The electrons with a U may settle in several states, and this is the lowest that a search found in this cell. The orbitals with a U have less symmetry than the starting structure, and the atoms were free to follow. An order of f orbitals can distort a crystal far more here than it really does. A run that starts from free atoms' orbitals, with high parallel spins, ends instead in another insulating state. That lies 14 meV per atom above the lowest state that a search of the orbitals finds, with both on a starting guess that a learned potential had relaxed and DFT hadn't."]}}